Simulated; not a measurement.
{"material": "amorphous SiO₂/largely crystalline HfO₂ with an oxide layer of 50% Mg and 50% Sc", "family": "dipole layers between amorphous silica and largely crystalline hafnia", "design": {"dopant": "Sc", "codopant": "Mg", "share": 50}, "added_cations_1e14_per_cm2": {"Mg": 3.63, "Sc": 3.63}, "method": "Learned potentials made this structure. NEP89 quenched the two films, and PET-MAD relaxed them, and then, with every mass set to 25 u, melted the middle of the stack at 5000 K, held it at 3200 K for 4.5 ps, cooled it to 1400 K in 9 ps and then to 100 K, and relaxed it. r²SCAN at 500 eV (PAW, Γ point, dipole correction) then relaxed it for up to 12 steps, towards 0.12 eV/Å. Atoms tagged 0 stayed where the potentials put them, and those tagged 2 moved as one body. The undoped stacks' and crystalline oxides' values were calculated beforehand in the DFT code, with the same PAW files. A threshold shift is the vacuum step of a blank, which is the same stack with a layer of HfO₂, less this stack's.", "check_against_measurements": "This method missed its check: for six elements, differences between mean shifts were 0.32 V off, where 0.25 was allowed and predicting no change gives 0.44. That supports a large change's direction, and not its size. The other quantities are unchecked. Measured with Sc alone, in other stacks: −0.05 V for a whole film of its oxide, with fixed charge taken out (Adachi et al., ECS Transactions 11(4), 157, 2007).", "limits": "There is no silicon channel, gate metal or fixed charge, and the layer was put at the interface by hand. The potentials have no explicit long-range electrostatics. PET-MAD's energies favour large dipoles more than r²SCAN's do, so it probably exaggerates differences between layers. The slab's free faces can set its gap. The melt's height is fixed by an assumed volume for each oxide, which the added thickness mostly repeats.", "note": "This is one small glass. Its step scatters from glass to glass by 0.6 to 1.2 V, depending on the layer, so only the mean of many is a prediction. A state's shares are as the DFT code divides it among the atoms, and another division would give other shares.", "zero_of_the_shifts": "The blank only adds HfO₂ to HfO₂, which should shift nothing, yet its vacuum step lies 0.26 ± 0.05 V from that of the stack with no layer, for an unknown cause. So the zero of these shifts is unsure by about that much, and those from the blank were mostly more negative than the measured ones.", "threshold_shift_of_all_cells_V": {"mean": -0.277, "standard_error": 0.072, "cells": 128, "mean_from_the_stack_with_no_layer": -0.012}, "r2SCAN": {"vacuum_step_hafnia_less_silica_eV": -1.042, "slab_gap_eV": 4.357, "highest_filled_state_shares": {"O": 0.93, "Si": 0.0, "Hf": 0.05, "Sc": 0.02, "Mg": 0.0}, "lowest_empty_state_shares": {"O": 0.4, "Si": 0.0, "Hf": 0.58, "Sc": 0.01, "Mg": 0.0}, "threshold_shift_V": 0.026, "largest_force_left_eV_per_angstrom": 0.083, "dopants": {"Mg": {"effective_coordination_number": 4.5, "oxygen_bond_angstrom": 2.042, "share_of_its_oxygens_on_Si": 0.35, "share_of_its_oxygens_on_Hf": 0.76}, "Sc": {"effective_coordination_number": 4.38, "oxygen_bond_angstrom": 2.05, "share_of_its_oxygens_on_Si": 0.13, "share_of_its_oxygens_on_Hf": 0.87}}, "Si_O_Si_bridges": 44, "oxygens_on_one_Si": 8, "O_O_bonds": 0}, "structure_from_the_learned_potentials": {"cell_angstrom": [10.5, 10.5, 28.0], "elements": "O Si O O O Si Si Si Si O O Si O O O O Si O O O O O O Si O Si O O O O O Si O O O O Si O O Si O O Si O Si Si O O O Si Si Si Si O Si Si O Si O O O Si Si O O O O O O O O O O Hf O O O Hf Hf Hf O O O Hf O O O O Hf Hf Hf Hf O Hf Hf O O O O O Hf Hf O O O Hf Hf Hf O O O O O O O Hf O O O O O O O Hf O O Hf Hf Hf O O Hf O O O O Hf O O O O O O Hf O Sc Sc O O Mg Mg O O O Mg O Sc Mg O O Sc O", "tags": "100111011111110000011000110101110111101010111000010100011101000001110001222211122121211111112122112221212221222211121112211212122111221122112212111111111111111111", "positions_angstrom": [[6.97, 9.571, 11.549], [4.524, 10.298, 5.681], [1.972, 4.996, 6.227], [3.1, 10.356, 9.652], [2.264, 3.857, 10.789], [4.138, 0.912, 12.801], [3.104, 3.962, 6.797], [8.181, 9.132, 12.501], [5.497, 9.167, 11.096], [1.096, 8.743, 9.699], [8.248, 7.484, 12.368], [1.959, 8.037, 13.11], [4.497, 10.094, 11.912], [7.31, 3.438, 10.51], [4.598, 0.019, 7.319], [3.506, 0.895, 5.018], [0.924, 6.164, 6.692], [7.426, 4.479, 6.074], [9.435, 8.549, 8.391], [3.386, 4.12, 13.304], [9.497, 9.862, 11.907], [1.912, 10.171, 6.623], [0.801, 6.593, 8.261], [9.848, 1.529, 6.025], [2.093, 9.22, 11.995], [8.604, 6.344, 11.219], [3.828, 8.836, 5.457], [9.251, 2.06, 11.581], [4.62, 3.964, 6.13], [5.476, 1.785, 12.837], [2.898, 6.437, 10.22], [0.047, 7.675, 9.189], [3.237, 8.404, 7.976], [3.724, 0.422, 14.281], [5.194, 7.598, 11.373], [3.249, 6.919, 12.883], [1.811, 9.9, 10.536], [7.57, 10.186, 7.274], [9.001, 4.892, 11.863], [2.565, 8.672, 6.501], [0.393, 0.423, 14.501], [9.697, 3.078, 6.432], [8.345, 3.391, 11.786], [0.604, 7.213, 13.004], [3.992, 6.55, 11.446], [2.15, 1.126, 5.901], [9.974, 0.565, 7.338], [9.91, 5.659, 6.308], [6.497, 2.114, 6.661], [3.198, 4.83, 9.907], [7.138, 0.727, 6.091], [9.704, 0.646, 10.92], [8.919, 4.444, 6.78], [8.658, 4.427, 8.399], [4.135, 9.626, 8.604], [7.316, 4.556, 9.322], [5.434, 9.291, 9.479], [2.278, 3.291, 12.406], [6.092, 4.233, 8.276], [3.881, 1.718, 17.882], [2.488, 2.455, 6.797], [8.942, 10.105, 8.157], [6.124, 3.7, 6.733], [1.508, 7.546, 6.018], [8.492, 1.073, 5.246], [7.402, 5.987, 10.131], [8.81, 0.347, 9.595], [9.851, 6.889, 10.386], [3.309, 4.565, 8.262], [6.03, 0.002, 5.145], [0.724, 1.404, 5.168], [4.577, 5.014, 11.022], [3.635, 2.666, 21.164], [5.385, 3.783, 21.445], [0.138, 5.193, 20.964], [5.378, 5.154, 22.914], [7.12, 8.756, 17.419], [8.703, 2.488, 17.694], [7.424, 4.107, 15.104], [7.138, 1.2, 22.555], [7.135, 10.443, 20.973], [0.077, 3.565, 17.472], [1.884, 10.403, 22.927], [2.217, 0.1, 15.458], [7.132, 7.917, 21.156], [4.145, 7.188, 15.976], [1.816, 9.344, 19.379], [1.592, 1.326, 18.728], [3.401, 10.492, 18.843], [7.353, 10.276, 18.765], [10.407, 5.161, 18.808], [2.122, 7.681, 16.726], [3.623, 5.194, 20.964], [2.094, 2.928, 17.608], [8.888, 3.781, 21.448], [8.881, 5.156, 22.915], [7.254, 4.039, 17.189], [5.364, 3.905, 19.278], [8.89, 10.404, 22.925], [5.385, 10.404, 22.928], [5.382, 9.034, 21.455], [3.908, 5.407, 18.87], [3.632, 10.442, 20.971], [5.288, 9.568, 19.165], [0.137, 2.666, 21.166], [3.628, 6.445, 22.549], [1.885, 3.784, 21.452], [0.097, 10.445, 18.789], [0.136, 10.444, 20.967], [0.131, 7.918, 21.159], [5.389, 2.346, 22.975], [1.877, 7.597, 22.979], [8.841, 3.857, 19.329], [5.63, 6.391, 18.515], [8.742, 2.328, 15.519], [3.636, 1.197, 22.555], [7.955, 9.912, 13.958], [1.947, 4.337, 19.202], [3.737, 4.261, 17.09], [1.888, 2.346, 22.982], [5.383, 7.594, 22.977], [3.346, 9.592, 17.011], [9.072, 1.23, 19.268], [7.13, 6.447, 22.544], [2.083, 8.66, 14.628], [7.128, 5.192, 20.96], [5.437, 2.888, 17.334], [8.883, 9.034, 21.451], [0.137, 1.195, 22.555], [5.742, 5.031, 14.404], [9.493, 7.959, 15.57], [9.496, 9.933, 15.415], [7.139, 2.668, 21.161], [8.878, 7.596, 22.976], [8.683, 6.232, 18.612], [3.163, 7.164, 18.351], [1.881, 9.034, 21.452], [3.63, 7.917, 21.165], [1.79, 2.074, 15.86], [0.484, 6.805, 17.734], [1.882, 5.154, 22.926], [8.886, 2.347, 22.982], [9.038, 9.072, 19.286], [0.131, 6.448, 22.549], [9.075, 5.085, 14.949], [5.17, 8.009, 17.53], [10.458, 6.377, 14.661], [5.989, 2.473, 15.492], [0.734, 9.542, 16.869], [7.117, 5.138, 18.962], [0.137, 2.474, 14.686], [8.99, 0.236, 17.156], [7.519, 3.2, 13.169], [0.871, 3.312, 13.13], [5.292, 3.756, 12.854], [0.792, 0.664, 10.628], [3.771, 5.592, 14.859], [6.933, 1.382, 14.108], [1.8, 6.065, 15.488], [2.923, 1.781, 12.172], [9.042, 7.778, 17.626], [6.774, 1.545, 18.054]]}, "structure_after_r2SCAN": {"cell_angstrom": [10.5, 10.5, 28.0], "elements": "O Si O O O Si Si Si Si O O Si O O O O Si O O O O O O Si O Si O O O O O Si O O O O Si O O Si O O Si O Si Si O O O Si Si Si Si O Si Si O Si O O O Si Si O O O O O O O O O O Hf O O O Hf Hf Hf O O O Hf O O O O Hf Hf Hf Hf O Hf Hf O O O O O Hf Hf O O O Hf Hf Hf O O O O O O O Hf O O O O O O O Hf O O Hf Hf Hf O O Hf O O O O Hf O O O O O O Hf O Sc Sc O O Mg Mg O O O Mg O Sc Mg O O Sc O", "tags": "100111011111110000011000110101110111101010111000010100011101000001110001222211122121211111112122112221212221222211121112211212122111221122112212111111111111111111", "positions_angstrom": [[7.088, 9.368, 11.389], [4.524, 10.298, 5.681], [1.972, 4.996, 6.227], [3.132, 10.35, 9.657], [2.354, 3.661, 10.725], [4.266, 0.696, 12.695], [3.104, 3.962, 6.797], [8.249, 8.941, 12.4], [5.598, 8.987, 10.977], [1.112, 8.716, 9.674], [8.317, 7.3, 12.367], [2.088, 7.794, 12.953], [4.591, 9.861, 11.828], [7.403, 3.286, 10.416], [4.598, 0.019, 7.319], [3.506, 0.895, 5.018], [0.924, 6.164, 6.692], [7.426, 4.479, 6.074], [9.435, 8.549, 8.391], [3.522, 3.863, 13.185], [9.57, 9.674, 11.81], [1.912, 10.171, 6.623], [0.801, 6.593, 8.261], [9.848, 1.529, 6.025], [2.191, 9.068, 11.935], [8.659, 6.204, 11.186], [3.828, 8.836, 5.457], [9.31, 1.905, 11.626], [4.62, 3.964, 6.13], [5.606, 1.56, 12.646], [2.939, 6.308, 10.222], [0.044, 7.667, 9.176], [3.237, 8.404, 7.976], [3.917, 0.168, 14.178], [5.33, 7.415, 11.216], [3.418, 6.748, 12.794], [1.862, 9.83, 10.535], [7.57, 10.186, 7.274], [9.122, 4.742, 11.771], [2.565, 8.672, 6.501], [0.522, 0.112, 14.287], [9.697, 3.078, 6.432], [8.421, 3.257, 11.698], [0.773, 6.929, 12.751], [4.122, 6.392, 11.359], [2.15, 1.126, 5.901], [9.974, 0.565, 7.338], [9.91, 5.659, 6.308], [6.497, 2.114, 6.661], [3.242, 4.714, 9.895], [7.138, 0.727, 6.091], [9.761, 0.522, 10.908], [8.919, 4.444, 6.78], [8.658, 4.427, 8.399], [4.135, 9.626, 8.604], [7.322, 4.482, 9.314], [5.463, 9.209, 9.384], [2.381, 3.072, 12.319], [6.092, 4.233, 8.276], [3.975, 1.333, 17.604], [2.488, 2.455, 6.797], [8.942, 10.105, 8.157], [6.124, 3.7, 6.733], [1.508, 7.546, 6.018], [8.492, 1.073, 5.246], [7.397, 5.868, 10.18], [8.834, 0.334, 9.595], [9.83, 6.836, 10.324], [3.309, 4.565, 8.262], [6.03, 0.002, 5.145], [0.724, 1.404, 5.168], [4.66, 4.856, 10.919], [3.762, 2.228, 20.886], [5.512, 3.345, 21.167], [0.265, 4.755, 20.685], [5.506, 4.716, 22.636], [7.272, 8.37, 17.14], [8.801, 2.101, 17.442], [7.498, 3.891, 14.973], [7.265, 0.762, 22.277], [7.263, 10.005, 20.695], [0.192, 3.178, 17.196], [2.011, 9.966, 22.649], [2.36, -0.209, 15.268], [7.26, 7.479, 20.878], [4.228, 6.889, 15.772], [1.94, 8.941, 19.095], [1.709, 0.941, 18.479], [3.513, 10.118, 18.598], [7.48, 9.885, 18.497], [10.528, 4.758, 18.54], [2.2, 7.364, 16.548], [3.75, 4.756, 20.685], [2.207, 2.548, 17.367], [9.016, 3.344, 21.17], [9.009, 4.718, 22.637], [7.349, 3.65, 17.014], [5.463, 3.502, 19.013], [9.018, 9.966, 22.647], [5.513, 9.966, 22.65], [5.51, 8.596, 21.177], [4.022, 5.035, 18.614], [3.759, 10.004, 20.693], [5.414, 9.173, 18.889], [0.265, 2.229, 20.888], [3.756, 6.007, 22.271], [2.013, 3.346, 21.174], [0.209, 10.062, 18.543], [0.264, 10.006, 20.689], [0.258, 7.48, 20.881], [5.516, 1.909, 22.696], [2.005, 7.159, 22.7], [8.982, 3.439, 19.072], [5.753, 5.999, 18.252], [8.798, 2.039, 15.266], [3.764, 0.759, 22.277], [8.028, 9.698, 13.845], [2.071, 3.942, 18.935], [3.846, 3.915, 16.819], [2.015, 1.908, 22.704], [5.51, 7.156, 22.699], [3.448, 9.24, 16.783], [9.146, 0.818, 19.031], [7.257, 6.009, 22.266], [2.173, 8.375, 14.475], [7.255, 4.755, 20.681], [5.537, 2.501, 17.105], [9.01, 8.597, 21.173], [0.264, 0.758, 22.277], [5.846, 4.828, 14.286], [9.705, 7.602, 15.3], [9.667, 9.573, 15.198], [7.266, 2.23, 20.883], [9.006, 7.159, 22.698], [8.792, 5.793, 18.304], [3.289, 6.785, 18.125], [2.008, 8.597, 21.174], [3.758, 7.48, 20.886], [1.909, 1.76, 15.604], [0.604, 6.454, 17.563], [2.009, 4.717, 22.647], [9.014, 1.909, 22.704], [9.169, 8.658, 18.993], [0.258, 6.011, 22.27], [9.145, 4.862, 14.891], [5.304, 7.64, 17.283], [10.608, 5.992, 14.357], [6.051, 2.238, 15.242], [0.842, 9.208, 16.646], [7.225, 4.744, 18.715], [0.225, 2.15, 14.5], [9.129, -0.07, 16.89], [7.539, 3.09, 13.031], [0.974, 3.164, 13.048], [5.428, 3.528, 12.753], [0.847, 0.592, 10.653], [3.874, 5.232, 14.788], [7.094, 1.171, 13.951], [1.884, 5.76, 15.292], [2.996, 1.54, 12.121], [9.156, 7.35, 17.341], [6.873, 1.126, 17.743]]}, "run_times": ["melt and quench of 2 cells with the learned potential PET-MAD, 64 runs (162 atoms): 2,001 to 4,975 s each on 4 vCPUs (AMD EPYC, Intel Xeon).", "r²SCAN relaxation, 128 runs (162 atoms): 108 to 693 s each on 16 vCPUs (AMD EPYC, Intel Xeon).", "HSE06 single point, 4 runs (162 atoms): 415 to 692 s each on 16 vCPUs (AMD EPYC)."]}